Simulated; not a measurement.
{"formula": "NbCo3", "space_group": "P6_3mc", "property": "the formation energy and the cohesive energy", "method": {"name": "the RPA on formation and cohesion, starting from the crystal as relaxed in r²SCAN", "program": "VASP 6.6.1", "as_run": ["VASP calculated the energy by the RPA, with exact exchange, on r²SCAN's orbitals, for the structure that r²SCAN relaxed, and moved no atom."], "by_quantity": ["formation energy: RPA; from ferromagnetic hcp Co", "cohesive energy: RPA"], "in_general": "Exact exchange plus correlation in the random-phase approximation (RPA), on r²SCAN's orbitals, for the relaxed crystal, its elements and most free atoms, without vibrations. It takes metals and magnets. In our tests it missed 41 measured formation enthalpies by 0.05 eV per atom on average, and r²SCAN by 0.07. Twelve light insulators' cohesive energies were 0.1 to 0.4 eV per atom below the measurements in Goldzak et al. (2022). VASP gives the exchange and correlation energies. In a second check, our DFT code repeats them for the crystal and most elements, but no free atom. Our own scripts combine and extrapolate runs with several cutoffs, k-meshes, boxes and frozen cores.", "caveats": ["In our two tests on magnetic alloys the RPA was no surer than r²SCAN: both came within 0.02 eV per atom of CoPt's measured formation enthalpy, and bound FePt about 0.1 too strongly.", "The error is judged from the changes with the k-mesh and from tests against a second program. The cohesive energy's error also has an allowance for the free atoms, which is largest, and partly a guess, for an open d shell. Both errors leave out the RPA's own error.", "The RPA's orbitals, r²SCAN's and not PBEsol's, were chosen here partly because they matched measured energies and volumes slightly better, in tests that may have included this crystal.", "The real crystal is a Laves phase of the MgNi₂ type, with Co on a quarter of the Nb sites. This is an ordered model of it."]}, "notes": ["VASP calculated the energy by the RPA, with exact exchange, on r²SCAN's orbitals, for the structure that r²SCAN relaxed, and moved no atom.", "In our two tests on magnetic alloys the RPA was no surer than r²SCAN: both came within 0.02 eV per atom of CoPt's measured formation enthalpy, and bound FePt about 0.1 too strongly.", "The energy of NbCo₃ is raised by an estimated 0.06 eV per atom, in step with its pure elements' when their magnetism is taken from PBEsol's orbitals, which give truer moments.", "Each code has its own such shift, which cancels in a formation energy as far as the atoms keep their elements' moments.", "The error is judged from the changes with the k-mesh and from tests against a second program. The cohesive energy's error also has an allowance for the free atoms, which is largest, and partly a guess, for an open d shell. Both errors leave out the RPA's own error. The calculations went as far as 16 k-points for NbCo₃, with reduced cutoffs on the finest mesh."], "structure": {"cell": {"a": 4.724, "c": 15.598}, "sites": [["Nb", "2a", 0, 0, 0], ["Nb", "2a", 0, 0, 0.1912], ["Nb", "2b", "1/3", "2/3", 0.2621], ["Co", "2b", "1/3", "2/3", 0.4421], ["Co", "2b", "1/3", "2/3", 0.7232], ["Co", "2b", "1/3", "2/3", 0.9733], ["Co", "6c", 0.1644, 0.8356, 0.8506], ["Co", "6c", 0.4989, 0.5011, 0.5963]], "relaxed_in": "r²SCAN", "starting_structure": "a calculated one from the Materials Project"}, "values": {"formation_energy_by_the_RPA_in_eV_per_atom": "-0.07 (from ferromagnetic hcp Co)", "cohesive_energy_by_the_RPA_in_eV_per_atom": 4.98}, "notes_on_the_results": {"notes": ["Formation energy by the RPA: −0.07 ± 0.06 eV per atom, from bcc Nb (space group Im-3m) and ferromagnetic hcp Co (space group P6_3/mmc), whose energies were found beforehand. r²SCAN makes the moments of metallic Co too large, so the magnetic part of its energy is the RPA's on PBEsol's orbitals, which in VASP raises the metal's energy by 0.09 eV for each Co atom. Solid Nb and Co are as r²SCAN+rVV10 relaxed them.", "r²SCAN itself gives a formation energy of −0.034 eV per atom, from ferromagnetic fcc Co (space group Fm-3m, lower in r²SCAN than its usual form). From the RPA's forms of the elements it would give about −0.06.", "Cohesive energy by the RPA: 4.98 ± 0.46 eV per atom, from free atoms, without zero-point motion. For comparison, it gives 7.0 ± 0.3 for bcc Nb and 4.2 ± 0.6 for ferromagnetic hcp Co, in eV per atom.", "r²SCAN itself gives a cohesive energy of 5.19 eV per atom. On the same structure as the RPA, exact exchange alone gives −5.0 eV per atom, so that without correlation the crystal wouldn't be bound.", "NbCo₃ was run with spin, in the magnetic order that it was relaxed in, and r²SCAN's orbitals give it up to 1.8 μB on an atom."], "on_the_method": {"uncertainty_of_the_calculation": {"formation energy": "0.06 eV per atom", "cohesive energy": "0.46 eV per atom"}}}, "run_times": {"this_calculation": ["Choice of k-meshes: 1 s on 4 vCPUs (Intel Xeon).", "VASP, r²SCAN ground state, 2 runs (24 atoms, spin-polarised): 4.9 min (4 k-points) and 1.8 h (864 k-points) on 16 vCPUs (AMD EPYC).", "VASP, RPA@r²SCAN total energy with its ground state (24 atoms, 4 k-points, 460 eV cutoff, all bands, 307 eV response cutoff, spin-polarised): 12 h on 32 vCPUs (AMD EPYC).", "VASP, RPA@r²SCAN total energy at reduced cutoffs with its ground state, 3 runs (24 atoms, 380 eV cutoff, bands to 220 eV, 150 eV response cutoff, spin-polarised): from 23 min (4 k-points) to 4.5 h (16 k-points) on 32 vCPUs (AMD EPYC), summing to 7.0 h.", "Together these used 627 vCPU-hours."]}}